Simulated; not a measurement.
{"formula": "La2MgPd3Sb4", "space_group": "P-4m2", "property": "orbital make-up of the electronic states", "method": {"name": "r²SCAN, with Löwdin's projections of the states", "program": "our DFT code", "known_error": "In our tests on 61 crystals, our DFT code and VASP agreed within 0.05 eV on a centre and 1 point on a share nine times in ten, but another choice of orbitals often changes a share by 10 to 60% of itself, and typically moves a centre by 0.1 eV, or by 0.3 for an early metal's d and 0.7 for a metal's p."}, "notes": ["Our DFT code projects the states on free atoms' orbitals, made orthogonal by Löwdin's method, and our own script averages over energy, so counts and shares are approximate.", "A shell's centre is the mean energy of the middle 80% of its filled states, over all its element's atoms, and its marks are the means around their 10% and 90% points. Its count includes its share of the bonds, so a formally empty shell has one too.", "Energies are from the Fermi level, and states are counted down to −12 eV, or −17 for La 5d, Sb 5s and Sb 5p. A shell may have gaps between its marks, so its centre is a mean and needn't be a level. Weight in a distant band can pull a mark far out, and the centre too.", "Densities of states are of both spins, and are converged to about 5%, except beside narrow peaks and in dips. Those at the Fermi level are averaged over about 0.1 eV, so beside a steep edge they take in its tail.", "The rest of the states lies in shells that aren't named, such as most elements' outer s, or in no orbital, as between the atoms. Most metals' empty p shells aren't projected on, so their neighbours' counts and shares take in part of that weight.", "The d shell of La is wide enough to take in part of the neighbours' states, so its weight in the filled states and at the Fermi level can be too high.", "The f shell of La is empty in the free atom, so its count is mixed in from other states, and its weight in the filled states and at the Fermi level depends much on the projection.", "These states are calculated without spin–orbit coupling, which would split Sb 5p."], "values": {"filled_shells": {"La 5d": {"electrons_per_atom": 2.1, "centre_eV": -2.7, "lower_mark_eV": null, "upper_mark_eV": -0.6}, "La 4f": {"electrons_per_atom": 0.2, "centre_eV": -1.74, "lower_mark_eV": -4.7, "upper_mark_eV": -0.3}, "Pd 4d": {"electrons_per_atom": 9.4, "centre_eV": -3.49, "lower_mark_eV": -5.0, "upper_mark_eV": -1.8}, "Sb 5s": {"electrons_per_atom": 1.6, "centre_eV": -9.99, "lower_mark_eV": -11.6, "upper_mark_eV": -4.5}, "Sb 5p": {"electrons_per_atom": 3.7, "centre_eV": -3.59, "lower_mark_eV": -5.9, "upper_mark_eV": -1.0}}, "states_at_the_fermi_level_per_eV_per_atom": 0.28, "mean_states_per_eV_per_atom_in_ranges_from_the_fermi_level": {"−1.5 to 0 eV": 0.41, "−0.3 to 0 eV": 0.26, "0 to 0.3 eV": 0.26, "0 to 1.5 eV": 1.08}, "shares_at_the_fermi_level_percent": {"La 5d": 31, "Sb 5p": 31, "Pd 4d": 20, "Sb 5s": 5, "La 4f": 5, "the rest": 7}, "states_at_the_fermi_level_per_eV_per_atom_of_its_element": {"La 5d": 0.45, "La 4f": 0.07, "Pd 4d": 0.19, "Sb 5s": 0.039, "Sb 5p": 0.22}}, "structure": {"cell": {"a": 4.537, "c": 11.514}, "sites": [["La", "2g", 0, 0.5, 0.2549], ["Mg", "1a", 0, 0, 0], ["Pd", "1b", 0.5, 0.5, 0], ["Pd", "2g", 0, 0.5, 0.6295], ["Sb", "1c", 0.5, 0.5, 0.5], ["Sb", "1d", 0, 0, 0.5], ["Sb", "2g", 0, 0.5, 0.8569]], "relaxed_in": "r²SCAN", "starting_structure": "a calculated one from the Alexandria database"}, "ground_state": {"method": "r²SCAN", "program": "our DFT code", "energy_above_hull_meV_per_atom": 75, "magnetic_order": "none"}, "notes_on_the_results": {"notes": ["Part of La 5d lies far down, among the s bands, which pull its lower mark down to −7.6 eV, so that isn't given as a value.", "Within 1.5 eV of the Fermi level the density of states, per eV and atom and averaged over about 0.1 eV, is highest (6.72) at the upper end of that range. Within 1.5 eV of the Fermi level it is lowest (0.20) at +0.55 eV."]}, "run_times": {"this_property": ["Our DFT code, r²SCAN single point with density of states (10 atoms, 192 k-points, 1,350-point k-mesh for the density of states): 39 s on 16 vCPUs (AMD EPYC)."]}}